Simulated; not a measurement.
{"formula": "ZnAl2GeN4", "space_group": "I-42m", "property": "point defect", "of": {"defect": "Mg on Al's site"}, "method": {"name": "HSE06 supercell at one k-point, with the atoms held where r²SCAN left them after a search in PBEsol, and corrected for its size", "program": "VASP 6.6.1, with our DFT code for the band gap and the permittivities, and pydefect 0.10.1 for the correction", "known_error": "Only two deep acceptors' levels were checked, which were 0.06 and 0.13 eV deeper than measured; it binds localised holes less deeply than our study in r²SCAN, by up to 2 eV in the widest gaps."}, "notes": ["Charges from +1 to −1 were calculated, in a supercell of 80 atoms whose images lie 9.8 Å apart. There, at one mean-value k-point, away from Γ, VASP relaxed ten defect structures with PBEsol, and then, with r²SCAN, the best at each charge that the defect held. A relaxation stops, often at its first step in the second functional, once it is predicted to gain under 4 meV more in the first or 8 meV in the second, and that gain is counted. One that runs out of steps may have up to 50 meV left. The size correction (after Kumagai and Oba) uses a static permittivity of 8.8 to 9.0 by axis.", "Only the nearest neighbours are listed, so longer bonds may be left out.", "The remaining notes are on the crystal's structure and ground state.", "The gap in r²SCAN is typically 20 to 30% too narrow, by our tests."], "caution": "Some of these results are doubtful; see the notes after them.", "structure": {"cell": {"a": 4.462, "c": 8.725}, "sites": [["Zn", "2a", 0, 0, 0], ["Al", "4d", 0, 0.5, 0.25], ["Ge", "2b", 0, 0, 0.5], ["N", "8i", 0.2334, 0.2334, 0.3693]], "relaxed_in": "r²SCAN", "starting_structure": "a calculated one from the Alexandria database"}, "values": {"host_band_gap_eV": 4.23, "stable_charges": [0, -1], "further_charges_may_be_stable": true, "transition_levels": [{"charges": "0/-1", "above_valence_band_eV": 0.54, "below_conduction_band_eV": 3.69}]}, "ground_state": {"method": "r²SCAN", "program": "our DFT code", "energy_above_hull_meV_per_atom": 9, "magnetic_order": "none"}, "notes_on_the_results": {"notes": ["VASP then ran HSE06 on two of the defect's structures and on the perfect cell, with the atoms held. Those are the states that were stable in r²SCAN or might become so, and the hybrid hasn't tested any other charge. The valence-band top is the perfect cell's highest level, moved by r²SCAN's step from its k-point to the true top, and the gap of 4.2 eV is HSE06's by our DFT code.", "As the Fermi level rises through the gap, the defect's charge goes from 0 to −1. (0/−1) lies 0.54 eV above the valence-band top and 3.69 eV below the conduction-band bottom. No positive state was found to be stable in the gap (but no starting structure put a second hole into the first one's distortion).", "Counting from the valence-band top, the study from r²SCAN's energies, in the same gap, has (0/−1) at 0.79 eV. That study's energy at a charge of 0 isn't plain r²SCAN's, whose self-interaction tends to spread a carrier. The trapped hole's energy is taken from its orbital, as calculated in the same structure without that carrier.", "At a charge of −1, it has 4 N at 2.02 Å, where Al had 4 N at 1.89 Å. At a charge of 0, with one unpaired electron and 48% of the atoms' spin on one N, it has 4 N at 2.00 to 2.12 Å, where Al had 4 N at 1.89 Å.", "At a charge of 0 a carrier has a wide orbital, which in so small a cell gains up to 0.15 eV too much by exchange with itself, so it may be bound that much less. With self-interaction taken out, the study in r²SCAN traps a hole 0.79 eV from the valence-band top, at a charge of 0. Methods can differ by half an eV or more on such a carrier, even on one structure.", "HSE06 often makes so wide a gap too narrow, by a few tenths of an eV or, in the widest, by over 2 eV, so levels may lie further from one edge or both than is given, and one just inside the true gap may be missed."]}, "run_times": {"this_property": ["Our DFT code, r²SCAN single point (8 atoms, 5×5×5 k-mesh): 6 s on 4 vCPUs (Intel Xeon Platinum 8259CL).", "Our DFT code, HSE06 single point (8 atoms, 75 k-points): 10 s on 16 vCPUs (AMD EPYC).", "Our DFT code, r²SCAN single point with band energies (8 atoms, 245 k-points, bands at 4 k-points): 5 s on 4 vCPUs (Intel Xeon 6975P-C).", "Our DFT code, r²SCAN DFPT Γ-point phonons, permittivity and Born charges with their ground state (8 atoms, 5×5×5 k-mesh, further k-points of its own for the field's response): 36 s on 4 vCPUs (Intel Xeon Platinum 8375C).", "pydefect, finite-size charge corrections, 13 runs: 2 to 4 s each on 4 vCPUs (AMD EPYC), summing to 32 s.", "Its runs, timed or not, include those on the perfect crystal, and the semilocal search for the defect's structures."]}}